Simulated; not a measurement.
{"formula": "ThSiO4", "space_group": "P2_1/c", "property": "orbital make-up of the electronic states", "method": {"name": "r²SCAN, with Löwdin's projections of the states", "program": "our DFT code", "known_error": "In our tests on 61 crystals, our DFT code and VASP agreed within 0.05 eV on a centre and 1 point on a share nine times in ten, but another choice of orbitals often changes a share by 10 to 60% of itself, and typically moves a centre by 0.1 eV, or by 0.3 for an early metal's d and 0.7 for a metal's p."}, "notes": ["Our DFT code projects the states on free atoms' orbitals, made orthogonal by Löwdin's method, and our own script averages over energy, so counts and shares are approximate.", "A shell's centre is the mean energy of the middle 80% of its filled states, over all its element's atoms, and its marks are the means around their 10% and 90% points. Its count includes its share of the bonds, so a formally empty shell has one too.", "What a shell has below the lowest energy that is counted, as in the 2s bands of N, O and F, is left out, so its count can be short.", "Energies are from the valence-band top, and states are counted down to −12 eV. A shell may have gaps between its marks, so its centre is a mean and needn't be a level. Weight in a distant band can pull a mark far out, and the centre too.", "The shares of the highest filled and the lowest empty state are means over any states that are degenerate with them. Those within 0.3 eV can differ, since a flatter band nearby can outweigh that state.", "In reality the 5f states of Th are much changed by spin–orbit coupling and by correlation, which are left out, so their figures are only a rough guide.", "The rest of the states lies in shells that aren't named, such as most elements' outer s, or in no orbital, as between the atoms. Most metals' empty p shells aren't projected on, so their neighbours' counts and shares take in part of that weight.", "The d shell of Th is wide enough to take in part of the neighbours' states, so its weight in the filled states can be too high.", "The f shell of Th is empty in the free atom, so its count is mixed in from other states, and its weight in the filled states depends much on the projection.", "r²SCAN puts the empty f levels of Th too low, so their share of the lowest empty states can be too high.", "These states are calculated without spin–orbit coupling, which would split Th 5f and Th 6d.", "The remaining notes are on the crystal's structure and ground state.", "A real form can lie above another if it is made at high pressure or temperature. DFT can also misrank two forms, as r²SCAN puts rutile above anatase, and hcp Co above bcc.", "The gap in r²SCAN is typically 20 to 30% too narrow, by our tests."], "values": {"filled_shells": {"Th 6d": {"electrons_per_atom": 1.3, "centre_eV": -3.15, "lower_mark_eV": -5.2, "upper_mark_eV": -1.2}, "Th 5f": {"electrons_per_atom": 0.5, "centre_eV": -2.05, "lower_mark_eV": -4.4, "upper_mark_eV": -0.7}, "Si 3p": {"electrons_per_atom": 0.8, "centre_eV": -3.85, "lower_mark_eV": -4.7, "upper_mark_eV": -2.2}, "O 2p": {"electrons_per_atom": 4.9, "centre_eV": -2.25, "lower_mark_eV": -4.8, "upper_mark_eV": -0.5}}, "shares_within_0.3_eV_of_the_valence_band_top_percent": {"O 2p": 95, "Th 5f": 2, "Th 6d": 1, "the rest": 2}, "shares_within_0.3_eV_of_the_conduction_band_bottom_percent": {"Th 5f": 89, "Th 6d": 7, "O 2p": 1, "Si 3p": 1, "the rest": 2}, "shares_of_the_highest_filled_state_percent": {"O 2p": 96, "Th 5f": 1, "the rest": 2}, "shares_of_the_lowest_empty_state_percent": {"Th 5f": 90, "Th 6d": 6, "O 2p": 1, "Si 3p": 1, "the rest": 2}}, "structure": {"cell": {"a": 6.511, "b": 6.983, "c": 8.101, "beta": 125.88}, "sites": [["Th", "4e", 0.1853, 0.1541, 0.2834], ["Si", "4e", 0.3097, 0.6622, 0.1978], ["O", "4e", 0.1076, 0.6611, 0.6118], ["O", "4e", 0.1767, 0.002, 0.7485], ["O", "4e", 0.3455, 0.6052, 0.0212], ["O", "4e", 0.3991, 0.2138, 0.12]], "relaxed_in": "r²SCAN", "starting_structure": "a measured one from the Crystallography Open Database"}, "ground_state": {"method": "r²SCAN", "program": "our DFT code", "energy_above_hull_meV_per_atom": 13, "magnetic_order": "none"}, "notes_on_the_results": {"notes": ["The remaining notes are on the crystal's structure and ground state.", "The crystal lies 13 meV per atom above another structure of this formula, a measured one (COD 9007624) in space group I4_1/amd."]}, "run_times": {"this_property": ["Our DFT code, r²SCAN single point with density of states (24 atoms, 4×4×4 k-mesh, 648-point k-mesh for the density of states): 60 s on 16 vCPUs (AMD EPYC)."]}}